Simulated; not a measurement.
{"formula": "Hf4Zr3Ti", "space_group": "Pmm2", "property": "electric field gradients and quadrupole couplings", "method": {"name": "r²SCAN", "program": "dft", "known_error": "In our tests on 74 crystals, 83 quadrupole couplings of various elements lay typically 10% from the measured ones, and within 25% four times in five, though small ones can be far off."}, "notes": ["The gradients are for atoms at rest. Vzz is the tensor's principal value of largest size. A coupling is the size of eQVzz/h, for the isotope's tabulated quadrupole moment Q (Stone, IAEA, INDC(NDS)-0833, 2021). A site's number counts its element's sites in the structure's order.", "Spin–orbit coupling is left out, which can move the gradients at and beside Hf. In our tests it moved some heavy elements' by next to nothing, and Bi's in Bi₂Se₃ by over half."], "caution": "Some of these results are doubtful; see the notes after them.", "values": {"sites": {"Hf1": {"Vzz_1e21_V_per_m2": 16.6, "asymmetry": 0.05, "isotope": "177Hf", "quadrupole_coupling_size_MHz": 1355, "highest_NQR_line_MHz": 290}, "Hf2": {"Vzz_1e21_V_per_m2": 11.7, "asymmetry": 0.27, "isotope": "177Hf", "quadrupole_coupling_size_MHz": 952, "highest_NQR_line_MHz": 203}, "Hf3": {"Vzz_1e21_V_per_m2": 13.9, "asymmetry": 0.12, "isotope": "177Hf", "quadrupole_coupling_size_MHz": 1136, "highest_NQR_line_MHz": 243}, "Hf4": {"Vzz_1e21_V_per_m2": 12.0, "asymmetry": 0.3, "isotope": "177Hf", "quadrupole_coupling_size_MHz": 974, "highest_NQR_line_MHz": 207}, "Zr1": {"Vzz_1e21_V_per_m2": 3.54, "asymmetry": 0.49, "isotope": "91Zr", "quadrupole_coupling_size_MHz": 15.1, "highest_NQR_line_MHz": 4.34}, "Zr2": {"Vzz_1e21_V_per_m2": 3.13, "asymmetry": 0.48, "isotope": "91Zr", "quadrupole_coupling_size_MHz": 13.3, "highest_NQR_line_MHz": 3.84}, "Zr3": {"Vzz_1e21_V_per_m2": -2.73, "asymmetry": 0.3, "isotope": "91Zr", "quadrupole_coupling_size_MHz": 11.6, "highest_NQR_line_MHz": 3.43}, "Ti": {"Vzz_1e21_V_per_m2": 0.32, "asymmetry": 0.94, "Vzz_axis": "along a (towards a neighbouring Ti)", "isotope": "49Ti", "quadrupole_coupling_size_MHz": 1.89, "highest_NQR_line_MHz": 0.366}}}, "structure": {"cell": {"a": 3.094, "b": 4.855, "c": 11.67}, "sites": [["Hf", "1a", 0, 0, 0], ["Hf", "1b", 0, 0.5, 0.3549], ["Hf", "1c", 0.5, 0, 0.4922], ["Hf", "1d", 0.5, 0.5, 0.8674], ["Zr", "1a", 0, 0, 0.7443], ["Zr", "1b", 0, 0.5, 0.6126], ["Zr", "1c", 0.5, 0, 0.2371], ["Ti", "1d", 0.5, 0.5, 0.114]], "relaxed_in": "r²SCAN", "starting_structure": "a calculated one from the Alexandria database"}, "ground_state": {"method": "r²SCAN", "program": "dft", "energy_above_hull_meV_per_atom": 50, "magnetic_order": "none"}, "notes_on_the_results": {"notes": ["At Hf1, Hf2, Hf3, Hf4, Zr1, Zr2 and Zr3, a coarser mesh of k-points may change the gradient by up to a quarter, or by 0.04 × 10²¹ V/m² where it is small.", "Where the asymmetry is near 1, Vzz's sign and axis say little."]}, "run_times": {"this_property": ["r²SCAN single point with electric field gradients, 2 runs (8 atoms): 24 s (1,080 k-points) and 38 s (2,160 k-points) on 16 vCPUs (AMD EPYC)."]}}